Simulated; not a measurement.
{"formula": "Ca5Ag2Bi", "space_group": "I4/mcm", "property": "electric field gradients and quadrupole couplings", "method": {"name": "r²SCAN", "program": "dft", "known_error": "In our tests on 74 crystals, none a known magnet or with a U, 83 quadrupole couplings lay typically 10% from the measured ones, but small ones can be far off, and in four salts with nearly degenerate d orbitals Fe's Mössbauer splittings were mostly 1.6 to 3 times too large."}, "notes": ["The gradients are for atoms at rest. Vzz is the tensor's principal value of largest size. A coupling is the size of eQVzz/h, for the isotope's tabulated quadrupole moment Q (Stone, IAEA, INDC(NDS)-0833, 2021, and for Bi arXiv:2503.19488). A site's number counts its element's sites in the structure's order. The gradients are calculated with harder PAW data than usual, which can change the gradients at elements other than Bi by about a tenth.", "Spin–orbit coupling is left out, which can move the gradients at and beside Bi. In our tests it moved some heavy elements' by next to nothing, and Bi's in Bi₂Se₃ by over half.", "The gradients are those of the magnetic state, whose order, uneven filling of the orbitals or slight distortion can give a site a gradient or an asymmetry that the structure's symmetry forbids. Where it makes a site's atoms differ, the largest is given. An NQR line leaves out the hyperfine field of that order, which would split it."], "caution": "Some of these results are doubtful; see the notes after them.", "structure": {"cell": {"a": 8.08, "c": 14.941}, "sites": [["Ca", "4c", 0, 0, 0], ["Ca", "16l", 0.1685, 0.6685, 0.1412], ["Ag", "8h", 0.377, 0.877, 0], ["Bi", "4a", 0, 0, 0.25]], "relaxed_in": "r²SCAN", "starting_structure": "a calculated one, made by putting other elements into a structure from the Materials Project or the Crystallography Open Database and relaxing it with the learned potential PET-OMat"}, "values": {"sites": {"Ca1": {"Vzz_1e21_V_per_m2": 2.29, "asymmetry": 0.0, "isotope": "43Ca", "quadrupole_coupling_size_MHz": 2.26, "highest_NQR_line_MHz": 0.485}, "Ca2": {"Vzz_1e21_V_per_m2": 0.74, "asymmetry": 0.98, "isotope": "43Ca", "quadrupole_coupling_size_MHz": 0.733, "highest_NQR_line_MHz": 0.141}, "Ag": {"Vzz_1e21_V_per_m2": -3.69, "asymmetry": 0.06}, "Bi": {"Vzz_1e21_V_per_m2": 4.32, "asymmetry": 0.0, "Vzz_axis": "along c (towards a neighbouring Ca)", "isotope": "209Bi", "quadrupole_coupling_size_MHz": 44.1, "highest_NQR_line_MHz": 7.35}}}, "ground_state": {"method": "r²SCAN", "program": "dft", "energy_above_hull_meV_per_atom": 25, "magnetic_order": "ferromagnetic"}, "notes_on_the_results": {"notes": ["By Löwdin's projections, Bi's p orbital along the axis of Vzz holds 1.41 electrons, and the two across it 1.43 each on average. These counts move charge from anions to cations, so they compare only between sites with like neighbours, and to about 0.03 electron. In our tests an imbalance of under 0.2 electron followed the gradient poorly.", "At Ca1, Ca2 and Ag, a coarser mesh of k-points may change the gradient by up to a quarter, or by 0.04 × 10²¹ V/m² where it is small.", "Where the asymmetry is near 1, Vzz's sign and axis say little.", "The remaining notes are on the crystal's structure and ground state.", "DFT often gives a metal weak moments that the real one lacks, so this one's may not be real."]}, "run_times": {"this_property": ["r²SCAN single point with electric field gradients, 2 runs (16 atoms, spin-polarised, 800 eV cutoff): 98 s (200 k-points) and 2.9 min (432 k-points) on 16 vCPUs (AMD EPYC).", "r²SCAN single point (16 atoms, 200 k-points, spin-polarised): 59 s on 16 vCPUs (AMD EPYC).", "Together these used 89 vCPU-minutes."]}}